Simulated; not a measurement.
{"formula": "Na4MgTeO6", "space_group": "C2", "property": "point defect", "of": {"defect": "Mg on Na's site", "site": ["Na", "2b", 0, 0.1597, 0.5]}, "method": {"name": "HSE06 supercell at one k-point, with the atoms held where r²SCAN left them after a search in PBEsol, and corrected for its size", "program": "VASP 6.6.1, with our DFT code for the band gap and the permittivities, and pydefect 0.10.1 for the correction"}, "notes": ["Only the nearest neighbours are listed, so longer bonds may be left out.", "The remaining notes are on the crystal's structure and ground state.", "The gap in r²SCAN is typically 20 to 30% too narrow, by our tests."], "caution": "Some of these results are doubtful; see the notes after them.", "structure": {"cell": {"a": 5.449, "b": 9.397, "c": 5.67, "beta": 109.25}, "sites": [["Na", "2a", 0, 0, 0], ["Na", "2a", 0, 0.3177, 0], ["Na", "2a", 0, 0.6637, 0], ["Na", "2b", 0, 0.1597, 0.5], ["Mg", "2b", 0, 0.8273, 0.5], ["Te", "2b", 0, 0.4927, 0.5], ["O", "4c", 0.2001, 0.6477, 0.7077], ["O", "4c", 0.225, 0.4811, 0.296], ["O", "4c", 0.2361, 0.351, 0.709]], "relaxed_in": "r²SCAN", "starting_structure": "a guess, made by putting other elements into another crystal's structure, and relaxing or resizing it with learned potentials"}, "values": {"host_band_gap_eV": 4.6, "stable_charges": [1, 0], "further_charges_may_be_stable": true, "transition_levels": [{"charges": "+1/0", "above_valence_band_eV": null, "below_conduction_band_eV": null}]}, "ground_state": {"method": "r²SCAN", "program": "our DFT code", "energy_above_hull_meV_per_atom": 0, "magnetic_order": "none"}, "notes_on_the_results": {"notes": ["Charges from +1 to −1 were calculated, in a supercell of 96 atoms whose images lie 10.9 Å apart. There, at one mean-value k-point, away from Γ, VASP relaxed 13 defect structures with PBEsol, and then, with r²SCAN, the best at each charge that the defect held. A relaxation stops, often at its first step in the second functional, once it is predicted to gain under 4 meV more in the first or 8 meV in the second, and that gain is counted. One that runs out of steps may have up to 50 meV left. The size correction (after Kumagai and Oba) uses a static permittivity of 6.8 to 10.8 by axis. Of three sites it is on the one that is lowest at a charge of +1, by 0.76 and 0.79 eV in PBEsol. Its other charges were started only there, and on another site its levels may differ. Of the four sites that Na has, only three were calculated.", "VASP then ran HSE06 on two of the defect's structures and on the perfect cell, with the atoms held. Those are the states that were stable in r²SCAN or might become so, and the hybrid hasn't tested any other charge. The valence-band top is the perfect cell's highest level, moved by r²SCAN's step from its k-point to the true top, and the gap of 4.6 eV is HSE06's by our DFT code. These values leave out spin–orbit coupling, which hardly changes the ground state's gap.", "As the Fermi level rises through the gap, the defect's charge goes from +1 to 0. (+1/0) isn't settled: at a charge of 0, the study in r²SCAN, with self-interaction taken out, traps its electron, and the hybrid binds it less than that study does, and by under 0.6 eV if at all, on a structure from that study. It isn't known whether the defect can turn negative.", "Counting from the valence-band top, the study from r²SCAN's energies, in the same gap, has (+1/0) at 3.49 eV. That study's energy at a charge of 0 isn't plain r²SCAN's, whose self-interaction tends to spread a carrier. The trapped electron's energy is taken from its orbital, as calculated in the same structure without that carrier. Not all of that study's levels are settled.", "At a charge of +1, it has 6 O at 2.14 to 2.17 Å, where Na had 6 O at 2.30 Å.", "With self-interaction taken out, the study in r²SCAN traps an electron 1.11 eV from the conduction-band bottom, at a charge of 0. Methods can differ by half an eV or more on such a carrier, even on one structure.", "At a charge of −1 the extra electrons spread widely from each of the search's usual starting structures that settled in PBEsol, whose conduction band lies too low. So four distorted starting structures were relaxed again at a k-point where that band lies 0.69 eV higher. The lowest structure that kept those electrons localised was relaxed in r²SCAN at the usual k-point, and kept them there too.", "These further numbers aren't settled. A state at a charge of 0 isn't counted, since a carrier is bound less than in r²SCAN with its self-interaction taken out. If it is counted, then by HSE06's own states, at +1 and 0, (+1/0) lies 0.17 eV below the conduction-band bottom.", "No starting structure put a second electron into the first one's distortion, so a state with two may lie lower than any here, which would deepen its level or add one.", "HSE06 often makes so wide a gap too narrow, by a few tenths of an eV or, in the widest, by over 2 eV, so levels may lie further from one edge or both than is given, and one just inside the true gap may be missed.", "Another form of this crystal is 1 meV per atom lower, so this one may be unstable to a distortion that this supercell can't hold."], "on_the_method": {"known_error": "This sort of defect wasn't checked systematically, but donors' levels deeper than 0.1 eV were 0.3 eV from measured ones on average, and anion vacancies' 0.5 eV."}}, "run_times": {"this_property": ["Our DFT code, r²SCAN single point (12 atoms, 84 k-points): 12 s on 4 vCPUs (Intel Xeon).", "Our DFT code, HSE06 single point with band energies (12 atoms, 36 k-points, bands at 1 k-point): 48 s on 16 vCPUs (Intel Xeon).", "Our DFT code, r²SCAN single point with band energies (12 atoms, 135 k-points, bands at 4 k-points): 17 s on 4 vCPUs (Intel Xeon).", "Our DFT code, r²SCAN DFPT Γ-point phonons, permittivity and Born charges with their ground state (12 atoms, 84 k-points, further k-points of its own for the field's response): 41 s on 16 vCPUs (Intel Xeon).", "pydefect, finite-size charge corrections, 20 runs: 1 to 3 s each on 4 vCPUs, summing to 36 s.", "Its runs, timed or not, include those on the perfect crystal, and the semilocal search for the defect's structures."]}}